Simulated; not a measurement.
{"title": "Selective deposition: binding and first reactions of Ge₂H₆ [digermane] on dried amorphous SiO₂, with strained, exposed Si and 1.4 free OH per nm²", "notation": "A star marks what is bound to the surface. GeH₃ is germyl.", "series": [{"series": "Selective deposition: Ge₂H₆ [digermane] on each surface", "what_changes": "the surface"}, {"series": "Selective deposition: each precursor on dried amorphous SiO₂, with strained, exposed Si and 1.4 free OH per nm²", "what_changes": "the precursor"}], "method": {"slab": "The slab was cut from a glass that the learned potential PET-MAD-S 1.6 quenched from the melt, and that r²SCAN+rVV10 relaxed to zero stress. Its lower part is held, and the cut bonds there are capped with H or OH. That potential chose which silanols to condense, and annealed the top, and r²SCAN+rVV10 then chose among several forms. For this record DFT relaxed all but the 34 held atoms of the slab's 95 (Si₂₉H₈O₅₈), in a periodic cell of 12.05 by 12.04 Å at 91° (1.45 nm²) that is 30 Å high.", "dft": "Plane-wave PAW DFT, with a cutoff of 540 eV (around which the plane waves fade out), the Γ point alone, Gaussian smearing of 0.01 eV and a dipole correction. Each gas is one molecule in a box, at the same cutoff. Structures were converged on r²SCAN+rVV10's own forces, to 0.03 eV/Å unless a doubt says otherwise, by our optimiser, in which a learned potential only chooses the next point. Each energy is then a single point with a search for lower electronic states, magnetic ones included. The values in HSE06-D3(BJ), optB88-vdW, rev-vdW-DF2 and ωB97M-V are such single points on r²SCAN+rVV10's structures, and not those methods' own minima or saddles.", "search_for_poses": "Poses of the whole molecule were proposed by the learned potential PET-MAD-S 1.6.0 and another learned potential, from 240 starts and by brief heating. DFT relaxed 6 of the lowest. The bound state is the lowest that stayed whole, of those and of the reactions' own starts, and a lower one may exist.", "search_for_reactions": "The sorts of reaction were chosen by rule, from the molecule's groups and the face's sites. Each was searched with the potential PET-MAD (PET-MAD-S 1.6, learned from r²SCAN without spin), with D3(BJ) added, from many docked starts at a few sites of each kind and from the lowest poses, by climbing from half-made bonds and by driving them. A second search with a learned potential proposed further paths. DFT followed the likeliest paths of the likeliest sorts, going by their tops and by how firmly their products are held. A product is its own path's, and a lower one may lie at another site. A saddle has a negative curvature in DFT, and was followed down on both sides. No barrier was searched for between the gas, the bound state and a path's own start. A lower path, or another reaction altogether, may exist.", "warnings": "The optimiser's points go through the program's interface for dynamics, which can warn of a trajectory's energy whenever the search jumps to an unrelated structure. A real change of electronic state at a given structure shows against its single point, and is then listed as a doubt.", "states": "All of these are r²SCAN+rVV10's, unless a key names another method. An atom's number is its place in the cell, and a bonded neighbour is any atom within about 1.3 times the sum of the covalent radii, which at a saddle can be a mere contact. Energies count from the surface before the step, with any arriving gas far away. An imaginary wavenumber is from DFT's curvature along a direction that the optimiser's model gave, so its size is a lower limit. Bader's charges are left out where their basins were doubtful, and on a slab with covalent bonds between like atoms, where their signs can mislead. Löwdin's are on another scale, and are too positive by the electrons that their orbitals miss, as their mean shows. A slab's gap and edges are those of the whole thin slab at its k-points, surface states and underside included, so they aren't the material's own. Where a molecule has no bound empty level, its LUMO is a state of its box. The dipole is the whole cell's, and is positive where its positive end is on top. Lists of vibrations hold the other atoms still, and so can give a smaller imaginary one. Positions are those of the molecule and the atoms that hold it, with the vacuum along +z."}, "known_errors": ["This method's transition states missed our check against measurements: r²SCAN+rVV10 put 18 of 19, mostly of small molecules on silicon and metals, lower against the gas than experiments do, and was off by 0.38 eV on average (76% of their mean size, or 3.7 decades in a rate at 250 °C), and rev-vdW-DF2 by 0.30 eV (59%). A second check judged r²SCAN+rVV10's mean errors by pass marks that we fixed beforehand. Its measurements are mostly of small molecules, and its desorptions mostly of weakly bound ones, near 200 K. The 55 free-energy barriers to desorption from metals were 22% off, mostly too high, which passes, but is no better than guessing one value for all (rev-vdW-DF2 was 30% off, mostly too low, and misses). Without Au and Ag r²SCAN+rVV10's error is 32%, which would miss. The 31 on bare oxides and graphite were 18% off, which passes (rev-vdW-DF2 was 29% off, and misses). The 20 prefactors of desorption were 1.5 decades off, mostly too high, which only just passes, but is no better than guessing one value for all. The 16 free-energy barriers to a first reaction on metals were 26% off, mostly too low, which misses (rev-vdW-DF2 was 26% off, mostly too low, and misses). The 14 free-energy barriers to a layer's decomposition on metals were 51% off, mostly too high, which misses, and is no better than guessing one value for all (rev-vdW-DF2 was 50% off, and misses). The worst was four times too high, in a perfect layer that left its fragments no free site, and 3 more layers gave no value. The 10 chances that a precursor reacts at a collision were 4.2 decades off, too high in 8, which misses, and is no better than guessing one value for all (rev-vdW-DF2 was 4.0 decades off, too high in 8, and misses). About half of those references are our estimates from the dose that saturates a face, whereas the calculation is for its best site. The 12 chances that H₂ or CH₄ reacts at a collision with a metal were 1.6 decades off, too high in 12, which passes (rev-vdW-DF2 was 1.0 decades off, too high in 10, and passes). The 43 full layers' densities were 27% off, which misses. On metals the outcome was right for 42 of 43 molecules that react on heating, and 18 of 27 that leave whole, which misses. Another 5 of its slowest cases hadn't ended. No rate was checked for a precursor of Mo, Ru or Hf, on a native oxide, or for any precursor on a layer.", "In r²SCAN+rVV10, 39 bound states moved by 0.02 eV on average (1% of the binding), and by 0.2 eV at most. The tops of 34 fastest reactions moved by 0.11 eV (11% of the barrier): four were lower by 0.1 to 0.5 eV, and three were higher, the worst by 0.8 and 1.2 eV. Once a slower reaction's top fell by 0.5 eV, which made it the fastest. Both searches share their potentials and their rules for sites, so they can miss the same path.", "Outside the rates, energies are electronic ones, extrapolated to no smearing, with no zero-point, thermal or entropy terms and no spin–orbit coupling. They hold for this slab and coverage, and the slab's size wasn't varied for this case.", "The face is one ideal slab, without steps, defects or impurities other than any that its description names, and it carries one such molecule in each cell.", "These are calculated steps on ideal slabs, and no forecast of whether or where a film grows, even where the methods agree. A rule that we built on such steps called 22 of 50 published cases of selective deposition rightly (44%), where always saying “no selectivity” gets 25.", "The dried SiO₂ slab isn't in its lowest form. The values here count from the slab as it was prepared, unless they say otherwise."], "doubts": ["This is one patch of 1.5 nm² of one glass, whose sites differ from each other and from other patches'. It has strained small rings, and hollows about 5 Å deep. Its two silanols are a vicinal pair, with no hydrogen bond. One top Si is strongly flattened, and may be unusually reactive."], "binding": {"value": {"quantity": "adsorption energy, which is negative where it binds. With its sign turned it's the barrier to desorption, if none lies in the way of adsorption", "eV": {"r²SCAN+rVV10": -0.52, "HSE06-D3(BJ)": -0.69, "optB88-vdW": -0.68, "rev-vdW-DF2": -0.47, "ωB97M-V": -0.59}, "agreement": "The slab's 5 methods with dispersion agree on the sign, and span 0.22 eV, or 42% of r²SCAN+rVV10's value."}, "relaxed_poses_above_the_lowest_in_r²SCAN+rVV10_eV": "0.00, 0.00, 0.01, 0.01, 0.14, 0.30. These are the relaxations' own energies, before any search for a lower magnetic state.", "held_by": "no bond or hydrogen bond, going by distances", "shortest_distances_Å": {"its Ge to the face's O": 3.3}, "states": {"the surface alone": {"bonded_neighbours_Å": {"O56": "Si41 1.64, Si62 1.65", "Si74": "O63 1.63, O93 1.64, O78 1.64, O77 1.68"}, "bader_charges_e": {"O56": -1.67, "Si74": 3.33}, "gap_eV": {"r²SCAN+rVV10": 5.8, "HSE06-D3(BJ)": 6.91}, "band_edges_from_the_vacuum_eV": {"r²SCAN+rVV10": {"highest_filled": -8.0, "lowest_empty": -2.2}, "HSE06-D3(BJ)": {"highest_filled": -8.93, "lowest_empty": -2.02}}, "dipole_e_Å": -0.41}, "the free molecule": {"bonded_neighbours_Å": {"Ge96": "H97 1.52, H98 1.52, H99 1.52, Ge100 2.40", "Ge100": "H102 1.52, H103 1.52, H101 1.52, Ge96 2.40"}, "bader_charges_e": {"Ge96": 0.97, "Ge100": 0.97}, "homo_lumo_gap_eV": {"r²SCAN+rVV10": 6.99, "HSE06-D3(BJ)": 7.17}}, "the bound molecule": {"bonded_neighbours_Å": {"O56": "Si41 1.65, Si62 1.65", "Si74": "O63 1.62, O93 1.64, O78 1.65, O77 1.69", "Ge96": "H98 1.52, H97 1.53, H99 1.53, Ge100 2.40", "Ge100": "H103 1.52, H102 1.52, H101 1.53, Ge96 2.40"}, "bader_charges_e": {"O56": -1.68, "Si74": 3.33, "Ge96": 0.99, "Ge100": 0.98, "sum over the atoms from the gas": 0.03}, "gap_eV": {"r²SCAN+rVV10": 5.48, "HSE06-D3(BJ)": 6.08}, "dipole_e_Å": -0.33}}, "vibrations": {"method": "r²SCAN+rVV10, harmonic, with imaginary wavenumbers written as negative", "moving_atoms": "H6Ge2", "zero_point_energy_less_the_reactants_eV": 0.03, "wavenumbers_per_cm": [2162, 2149, 2148, 2139, 2118, 2101, 913, 903, 895, 892, 832, 742, 573, 563, 392, 373, 268, 242, 175, 66, 51, 37, 30, 24]}, "positions_Å": "Si41 1.19 15.37 11.76; O56 1.60 16.68 12.68; Si62 1.02 18.22 12.76; O63 7.05 15.00 13.20; Si74 7.36 14.68 14.76; O77 6.08 13.61 15.00; O78 8.64 13.78 15.26; O93 7.67 16.21 15.28; Ge96 2.13 14.57 15.84; H97 1.66 14.89 17.25; H98 2.75 13.18 15.83; H99 0.91 14.56 14.92; Ge100 3.75 16.20 15.14; H101 4.91 16.19 16.15; H102 3.16 17.61 15.15; H103 4.33 15.91 13.76"}, "reactions": [{"sort": "scission of its Ge–H bond", "equation": "Ge₂H₆ → GeH₂(GeH₃)* + H*, opening one of the face's Si–O bonds", "reacting_bonds": {"where_the_path's_search_began": "with the molecule's Ge brought to an O atom bonded to two Si, and its H to a Si atom bonded to four O, across the bond between those", "bonds_to_form": ["Ge96–O66", "H97–Si71"], "bonds_to_break": ["Ge96–H97", "O66–Si71"]}, "outcome": "One saddle was found on the path.", "values": [{"quantity": "barrier, from the bound molecule to the highest saddle", "eV": {"r²SCAN+rVV10": 0.59, "HSE06-D3(BJ)": 0.66, "optB88-vdW": 0.59, "rev-vdW-DF2": 0.58, "ωB97M-V": 0.67}, "agreement": "The slab's 5 methods with dispersion span 0.09 eV, or 15% of r²SCAN+rVV10's value."}, {"quantity": "energy of the highest saddle, from the reactants apart", "eV": {"r²SCAN+rVV10": 0.07, "HSE06-D3(BJ)": -0.03, "optB88-vdW": -0.09, "rev-vdW-DF2": 0.11, "ωB97M-V": 0.07}, "agreement": "The slab's 5 methods with dispersion disagree on the sign, and span 0.20 eV, about a value near zero."}, {"quantity": "reaction energy with all the products on the surface, from the reactants apart", "eV": {"r²SCAN+rVV10": -1.06, "HSE06-D3(BJ)": -1.23, "optB88-vdW": -1.15, "rev-vdW-DF2": -0.95, "ωB97M-V": -1.11}, "agreement": "The slab's 5 methods with dispersion agree on the sign, and span 0.28 eV, or 26% of r²SCAN+rVV10's value."}], "states": [{"state": "the path's start", "is": "a minimum", "energy_eV": -0.45, "lengths_Å": {"Ge96–O66": 2.93, "H97–Si71": 1.78, "Ge96–H97": 1.6, "O66–Si71": 1.71}, "bonded_neighbours_Å": {"O66": "Si57 1.64, Si71 1.71", "Si71": "O65 1.68, O78 1.70, O66 1.71, O90 1.72, H97 1.78", "Ge96": "H98 1.52, H99 1.53, H97 1.60, Ge100 2.41", "H97": "Ge96 1.60, Si71 1.78"}, "bader_charges_e": {"O66": -1.66, "Si71": 3.28, "Ge96": 0.95, "H97": -0.5, "sum over the atoms from the gas": 0.08}, "gap_eV": {"r²SCAN+rVV10": 5.16, "HSE06-D3(BJ)": 6.18}, "dipole_e_Å": 0.02}, {"state": "the saddle", "is": "a saddle", "energy_eV": 0.07, "lengths_Å": {"Ge96–O66": 2.17, "H97–Si71": 1.53, "Ge96–H97": 1.87, "O66–Si71": 1.95}, "angles_deg": {"H97–Ge96–O66": 68, "Si71–O66–Ge96": 91, "Ge96–H97–Si71": 120, "O66–Si71–H97": 80}, "imaginary_wavenumber_per_cm": 203, "bonded_neighbours_Å": {"O66": "Si57 1.66, Si71 1.95, Ge96 2.17", "Si71": "H97 1.53, O65 1.66, O78 1.69, O90 1.71, O66 1.95", "Ge96": "H98 1.53, H99 1.55, H97 1.87, O66 2.17, Ge100 2.40", "H97": "Si71 1.53, Ge96 1.87"}, "bader_charges_e": {"O66": -1.58, "Si71": 3.26, "Ge96": 1.11, "H97": -0.66, "sum over the atoms from the gas": 0.05}, "gap_eV": {"r²SCAN+rVV10": 4.91, "HSE06-D3(BJ)": 5.76}, "dipole_e_Å": 0.0}, {"state": "the path's end", "is": "a minimum", "energy_eV": -1.06, "lengths_Å": {"Ge96–O66": 1.81, "H97–Si71": 1.45, "Ge96–H97": 2.46, "O66–Si71": 3.08}, "bonded_neighbours_Å": {"O66": "Si57 1.61, Ge96 1.81", "Si71": "H97 1.45, O78 1.63, O65 1.64, O90 1.66", "Ge96": "H98 1.52, H99 1.53, O66 1.81, Ge100 2.40", "H97": "Si71 1.45"}, "bader_charges_e": {"O66": -1.51, "Si71": 3.23, "Ge96": 1.27, "H97": -0.71, "sum over the atoms from the gas": 0.0}, "gap_eV": {"r²SCAN+rVV10": 5.54, "HSE06-D3(BJ)": 6.22}, "dipole_e_Å": -0.07}], "vibrations_at_its_top": {"method": "r²SCAN+rVV10, harmonic, with imaginary wavenumbers written as negative", "moving_atoms": "H6Ge2OSi", "zero_point_energy_less_the_reactants_eV": 0.07, "wavenumbers_per_cm": [2218, 2182, 2164, 2123, 2042, 1977, 1290, 971, 886, 865, 817, 772, 707, 695, 640, 603, 582, 515, 501, 450, 403, 380, 264, 229, 215, 133, 87, 59, 38, -133]}, "positions_Å": {"the saddle": "Si57 11.42 10.65 12.91; O65 10.17 13.43 13.41; O66 10.35 11.10 14.10; Si71 9.18 12.62 14.46; O78 8.48 14.08 14.95; O90 7.71 11.73 14.48; Ge96 10.78 10.87 16.21; H97 9.79 12.41 15.85; H98 12.22 10.59 15.78; H99 10.98 11.79 17.44; Ge100 9.10 9.17 16.31; H101 8.99 8.76 14.86; H102 7.82 9.79 16.84; H103 9.58 8.07 17.23", "the path's end": "Si57 11.66 10.42 12.85; O65 9.98 13.28 13.46; O66 10.86 10.61 14.24; Si71 8.90 12.95 14.65; O78 8.31 14.43 14.97; O90 7.56 11.97 14.53; Ge96 11.46 10.85 15.94; H97 9.61 12.47 15.82; H98 12.79 10.13 16.08; H99 11.77 12.34 16.08; Ge100 9.71 9.91 17.30; H101 8.61 9.43 16.37; H102 9.18 10.98 18.25; H103 10.27 8.75 18.11"}}, {"sort": "scission of its Ge–GeH₃ bond", "equation": "Ge₂H₆ → GeH₃* + GeH₃*, opening one of the face's Si–O bonds", "reacting_bonds": {"where_the_path's_search_began": "with the molecule's Ge brought to an O atom bonded to two Si, and its Ge to a Si atom bonded to four O, across the bond between those", "bonds_to_form": ["Ge96–O78", "Ge100–Si71"], "bonds_to_break": ["Ge96–Ge100", "O78–Si71"]}, "outcome": "One saddle was found on the path.", "values": [{"quantity": "barrier, from the bound molecule to the highest saddle", "eV": {"r²SCAN+rVV10": 1.28, "HSE06-D3(BJ)": 1.38, "optB88-vdW": 1.23, "rev-vdW-DF2": 1.18, "ωB97M-V": 1.4}, "agreement": "The slab's 5 methods with dispersion span 0.22 eV, or 17% of r²SCAN+rVV10's value."}, {"quantity": "energy of the highest saddle, from the reactants apart", "eV": {"r²SCAN+rVV10": 0.76, "HSE06-D3(BJ)": 0.69, "optB88-vdW": 0.56, "rev-vdW-DF2": 0.71, "ωB97M-V": 0.81}, "agreement": "The slab's 5 methods with dispersion agree on the sign, and span 0.25 eV, or 33% of r²SCAN+rVV10's value."}, {"quantity": "reaction energy with all the products on the surface, from the reactants apart", "eV": {"r²SCAN+rVV10": -0.58, "HSE06-D3(BJ)": -0.66, "optB88-vdW": -0.7, "rev-vdW-DF2": -0.5, "ωB97M-V": -0.69}, "agreement": "The slab's 5 methods with dispersion agree on the sign, and span 0.20 eV, or 34% of r²SCAN+rVV10's value."}], "states": [{"state": "the saddle", "is": "a saddle", "energy_eV": 0.76, "lengths_Å": {"Ge96–O78": 2.49, "Ge100–Si71": 2.55, "Ge96–Ge100": 2.81, "O78–Si71": 1.77}, "angles_deg": {"Ge100–Ge96–O78": 72, "Si71–O78–Ge96": 93, "Ge96–Ge100–Si71": 71, "O78–Si71–Ge100": 91}, "imaginary_wavenumber_per_cm": 146, "bonded_neighbours_Å": {"Si71": "O65 1.67, O90 1.72, O66 1.73, O78 1.77, Ge100 2.55", "O78": "Si74 1.62, Si71 1.77", "Ge96": "H98 1.50, H97 1.51, H99 1.53, Ge100 2.81", "Ge100": "H103 1.52, H101 1.53, H102 1.53, Si71 2.55, Ge96 2.81"}, "loewdin_charges_e": {"Si71": 1.61, "O78": -0.82, "Ge96": 0.63, "Ge100": 0.13, "mean of all atoms": 0.07}, "gap_eV": {"r²SCAN+rVV10": 3.55, "HSE06-D3(BJ)": 4.25}, "dipole_e_Å": -0.01}, {"state": "the path's end", "is": "a minimum", "energy_eV": -0.58, "lengths_Å": {"Ge96–O78": 1.83, "Ge100–Si71": 2.36, "Ge96–Ge100": 3.58, "O78–Si71": 2.54}, "bonded_neighbours_Å": {"Si71": "O65 1.67, O66 1.67, O90 1.69, Ge100 2.36", "O78": "Si74 1.62, Ge96 1.83", "Ge96": "H97 1.51, H99 1.51, H98 1.52, O78 1.83", "Ge100": "H102 1.52, H103 1.53, H101 1.53, Si71 2.36"}, "loewdin_charges_e": {"Si71": 1.49, "O78": -0.79, "Ge96": 0.76, "Ge100": 0.19, "mean of all atoms": 0.07}, "gap_eV": {"r²SCAN+rVV10": 5.27, "HSE06-D3(BJ)": 5.99}, "dipole_e_Å": -0.17}]}, {"sort": "loss of a proton from its Ge–H to the face's O", "equation": "Ge₂H₆ → Ge₂H₅* + H*, with the H going to the face's O, opening one of the face's Si–O bonds", "reacting_bonds": {"where_the_path's_search_began": "with the molecule's H brought to an O atom bonded to two Si, and its Ge to a Si atom bonded to four O, across the bond between those", "bonds_to_form": ["H97–O66", "Ge96–Si71"], "bonds_to_break": ["Ge96–H97", "O66–Si71"]}, "outcome": "One saddle was found on the path.", "values": [{"quantity": "barrier, from the bound molecule to the highest saddle", "eV": {"r²SCAN+rVV10": 1.32, "HSE06-D3(BJ)": 1.39, "optB88-vdW": 1.39, "rev-vdW-DF2": 1.24, "ωB97M-V": 1.63}, "agreement": "The slab's 5 methods with dispersion span 0.39 eV, or 30% of r²SCAN+rVV10's value."}, {"quantity": "energy of the highest saddle, from the reactants apart", "eV": {"r²SCAN+rVV10": 0.8, "HSE06-D3(BJ)": 0.7, "optB88-vdW": 0.71, "rev-vdW-DF2": 0.77, "ωB97M-V": 1.04}, "agreement": "The slab's 5 methods with dispersion agree on the sign, and span 0.34 eV, or 43% of r²SCAN+rVV10's value."}, {"quantity": "reaction energy with all the products on the surface, from the reactants apart", "eV": {"r²SCAN+rVV10": -1.29, "HSE06-D3(BJ)": -1.5, "optB88-vdW": -1.37, "rev-vdW-DF2": -1.22, "ωB97M-V": -1.28}, "agreement": "The slab's 5 methods with dispersion agree on the sign, and span 0.28 eV, or 22% of r²SCAN+rVV10's value."}], "states": [{"state": "the saddle", "is": "a saddle", "energy_eV": 0.8, "lengths_Å": {"H97–O66": 1.33, "Ge96–Si71": 2.64, "Ge96–H97": 1.79, "O66–Si71": 1.95}, "angles_deg": {"Ge96–H97–O66": 171, "Si71–O66–H97": 62, "H97–Ge96–Si71": 42, "O66–Si71–Ge96": 84}, "imaginary_wavenumber_per_cm": 1067, "bonded_neighbours_Å": {"O66": "Si57 1.66, Si71 1.95", "Si71": "O65 1.66, O78 1.68, O90 1.69, O66 1.95, H97 1.77, Ge96 2.64", "Ge96": "H99 1.52, H98 1.52, H97 1.79, Ge100 2.41, Si71 2.64", "H97": "Si71 1.77, Ge96 1.79"}, "loewdin_charges_e": {"O66": -0.79, "Si71": 1.65, "Ge96": 0.17, "H97": 0.2, "mean of all atoms": 0.07}, "gap_eV": {"r²SCAN+rVV10": 5.3, "HSE06-D3(BJ)": 5.98}, "dipole_e_Å": -0.1}, {"state": "the path's end", "is": "a minimum", "energy_eV": -1.29, "lengths_Å": {"H97–O66": 0.97, "Ge96–Si71": 2.35, "Ge96–H97": 3.19, "O66–Si71": 3.09}, "bonded_neighbours_Å": {"O66": "H97 0.97, Si57 1.63", "Si71": "O78 1.64, O65 1.65, O90 1.68, Ge96 2.35", "Ge96": "H98 1.52, H99 1.53, Si71 2.35, Ge100 2.40", "H97": "O66 0.97"}, "loewdin_charges_e": {"O66": -0.76, "Si71": 1.5, "Ge96": 0.11, "H97": 0.41, "mean of all atoms": 0.07}, "gap_eV": {"r²SCAN+rVV10": 5.45, "HSE06-D3(BJ)": 6.09}, "dipole_e_Å": -0.19}]}, {"sort": "exchange of its H with the face's O–H", "equation": "O–H* + Ge₂H₆ → O–GeH₂(GeH₃)* + H₂", "reacting_bonds": {"where_the_path's_search_began": "at an OH bonded to one Si, with that group's own hydrogen", "bonds_to_form": ["H92–H98", "Ge96–O91"], "bonds_to_break": ["O91–H92", "Ge96–H98"]}, "outcome": "One saddle was found on the path.", "values": [{"quantity": "barrier, from the bound molecule to the highest saddle", "eV": {"r²SCAN+rVV10": 2.02, "HSE06-D3(BJ)": 2.1, "optB88-vdW": 1.9, "rev-vdW-DF2": 1.88, "ωB97M-V": 2.17}, "agreement": "The slab's 5 methods with dispersion span 0.29 eV, or 14% of r²SCAN+rVV10's value."}, {"quantity": "energy of the highest saddle, from the reactants apart", "eV": {"r²SCAN+rVV10": 1.5, "HSE06-D3(BJ)": 1.41, "optB88-vdW": 1.22, "rev-vdW-DF2": 1.41, "ωB97M-V": 1.58}, "agreement": "The slab's 5 methods with dispersion agree on the sign, and span 0.36 eV, or 24% of r²SCAN+rVV10's value."}, {"quantity": "reaction energy with all the products on the surface, from the reactants apart", "eV": {"r²SCAN+rVV10": -0.53, "HSE06-D3(BJ)": -0.62, "optB88-vdW": -0.77, "rev-vdW-DF2": -0.53, "ωB97M-V": -0.58}, "agreement": "The slab's 5 methods with dispersion agree on the sign, and span 0.24 eV, or 45% of r²SCAN+rVV10's value."}, {"quantity": "reaction energy with the by-product in the gas, from the reactants apart", "eV": {"r²SCAN+rVV10": -0.47, "HSE06-D3(BJ)": -0.55, "optB88-vdW": -0.68, "rev-vdW-DF2": -0.46, "ωB97M-V": -0.51}, "agreement": "The slab's 5 methods with dispersion agree on the sign, and span 0.22 eV, or 47% of r²SCAN+rVV10's value."}, {"quantity": "desorption energy of the by-product, which includes the surface's relaxation afterwards, with no barrier searched for", "eV": {"r²SCAN+rVV10": 0.05, "HSE06-D3(BJ)": 0.08, "optB88-vdW": 0.09, "rev-vdW-DF2": 0.06, "ωB97M-V": 0.07}, "agreement": "The slab's 5 methods with dispersion agree on the sign, and span 0.04 eV, about a value near zero."}], "states": [{"state": "the saddle", "is": "a saddle", "energy_eV": 1.5, "lengths_Å": {"H92–H98": 0.88, "Ge96–O91": 2.21, "O91–H92": 1.41, "Ge96–H98": 1.86}, "angles_deg": {"O91–H92–H98": 152, "Ge96–H98–H92": 82, "H92–O91–Ge96": 60, "H98–Ge96–O91": 66}, "imaginary_wavenumber_per_cm": 955, "bonded_neighbours_Å": {"O91": "Si72 1.59, Ge96 2.21", "H92": "H98 0.88, Ge96 1.94", "Ge96": "H99 1.52, H97 1.55, H98 1.86, H92 1.94, O91 2.21, Ge100 2.41", "H98": "H92 0.88, Ge96 1.86"}, "bader_charges_e": {"O91": -1.51, "H92": 0.34, "Ge96": 1.17, "H98": -0.29}, "gap_eV": {"r²SCAN+rVV10": 4.79, "HSE06-D3(BJ)": 5.59}, "dipole_e_Å": -0.21}, {"state": "the path's end", "is": "a minimum", "energy_eV": -0.53, "lengths_Å": {"H92–H98": 0.74, "Ge96–O91": 1.79, "O91–H92": 2.77, "Ge96–H98": 3.59}, "bonded_neighbours_Å": {"O91": "Si72 1.60, Ge96 1.79", "H92": "H98 0.74", "Ge96": "H97 1.52, H99 1.53, O91 1.79, Ge100 2.41", "H98": "H92 0.74"}, "bader_charges_e": {"O91": -1.51, "H92": 0.02, "Ge96": 1.29, "H98": -0.02}, "gap_eV": {"r²SCAN+rVV10": 5.2, "HSE06-D3(BJ)": 5.89}, "dipole_e_Å": -0.29}, {"state": "the surface after the step", "is": "a minimum", "lengths_Å": {"Ge96–O91": 1.79}, "bonded_neighbours_Å": {"O91": "Si72 1.60, Ge96 1.79", "Ge96": "H97 1.53, H99 1.53, O91 1.79, Ge100 2.41"}, "bader_charges_e": {"O91": -1.51, "Ge96": 1.29}, "gap_eV": {"r²SCAN+rVV10": 5.19, "HSE06-D3(BJ)": 5.87}, "band_edges_from_the_vacuum_eV": {"r²SCAN+rVV10": {"highest_filled": -7.21, "lowest_empty": -2.02}, "HSE06-D3(BJ)": {"highest_filled": -7.68, "lowest_empty": -1.81}}, "dipole_e_Å": -0.29}]}, {"sort": "exchange of its GeH₃ with the face's O–H", "equation": "O–H* + Ge₂H₆ → O–GeH₃* + GeH₄", "reacting_bonds": {"where_the_path's_search_began": "at an OH bonded to one Si, with that group's own hydrogen", "bonds_to_form": ["H95–Ge100", "Ge96–O94"], "bonds_to_break": ["O94–H95", "Ge96–Ge100"]}, "outcome": "One saddle was found on the path.", "values": [{"quantity": "barrier, from the bound molecule to the highest saddle", "eV": {"r²SCAN+rVV10": 2.13, "HSE06-D3(BJ)": 2.22, "optB88-vdW": 2.07, "rev-vdW-DF2": 2.01, "ωB97M-V": 2.27}, "agreement": "The slab's 5 methods with dispersion span 0.26 eV, or 12% of r²SCAN+rVV10's value."}, {"quantity": "energy of the highest saddle, from the reactants apart", "eV": {"r²SCAN+rVV10": 1.61, "HSE06-D3(BJ)": 1.54, "optB88-vdW": 1.39, "rev-vdW-DF2": 1.54, "ωB97M-V": 1.68}, "agreement": "The slab's 5 methods with dispersion agree on the sign, and span 0.29 eV, or 18% of r²SCAN+rVV10's value."}, {"quantity": "reaction energy with all the products on the surface, from the reactants apart", "eV": {"r²SCAN+rVV10": -0.33, "HSE06-D3(BJ)": -0.38, "optB88-vdW": -0.47, "rev-vdW-DF2": -0.26, "ωB97M-V": -0.43}, "agreement": "The slab's 5 methods with dispersion agree on the sign, and span 0.21 eV, or 64% of r²SCAN+rVV10's value."}, {"quantity": "reaction energy with the by-product in the gas, from the reactants apart", "eV": {"r²SCAN+rVV10": -0.05, "HSE06-D3(BJ)": -0.03, "optB88-vdW": -0.12, "rev-vdW-DF2": -0.03, "ωB97M-V": -0.11}, "agreement": "The slab's 5 methods with dispersion agree on the sign, and span 0.09 eV, about a value near zero."}, {"quantity": "desorption energy of the by-product, which includes the surface's relaxation afterwards, with no barrier searched for", "eV": {"r²SCAN+rVV10": 0.28, "HSE06-D3(BJ)": 0.36, "optB88-vdW": 0.35, "rev-vdW-DF2": 0.23, "ωB97M-V": 0.32}, "agreement": "The slab's 5 methods with dispersion agree on the sign, and span 0.13 eV, or 46% of r²SCAN+rVV10's value."}], "states": [{"state": "the saddle", "is": "a saddle", "energy_eV": 1.61, "lengths_Å": {"H95–Ge100": 2.15, "Ge96–O94": 2.03, "O94–H95": 1.04, "Ge96–Ge100": 2.95}, "angles_deg": {"O94–H95–Ge100": 147, "Ge96–Ge100–H95": 50, "H95–O94–Ge96": 89, "Ge100–Ge96–O94": 74}, "imaginary_wavenumber_per_cm": 234, "bonded_neighbours_Å": {"O94": "H95 1.04, Si79 1.67, Ge96 2.03", "H95": "O94 1.04", "Ge96": "H99 1.51, H98 1.52, H97 1.53, O94 2.03, Ge100 2.95", "Ge100": "H101 1.54, H103 1.55, H102 1.55, Ge96 2.95"}, "bader_charges_e": {"O94": -1.46, "H95": 0.53, "Ge96": 1.46, "Ge100": 0.67}, "gap_eV": {"r²SCAN+rVV10": 3.31, "HSE06-D3(BJ)": 3.85}, "dipole_e_Å": -0.39}, {"state": "the path's end", "is": "a minimum", "energy_eV": -0.33, "lengths_Å": {"H95–Ge100": 1.52, "Ge96–O94": 1.79, "O94–H95": 3.26, "Ge96–Ge100": 4.09}, "bonded_neighbours_Å": {"O94": "Si79 1.61, Ge96 1.79", "H95": "Ge100 1.52", "Ge96": "H99 1.52, H98 1.52, H97 1.52, O94 1.79", "Ge100": "H95 1.52, H103 1.52, H101 1.52, H102 1.52"}, "bader_charges_e": {"O94": -1.51, "H95": -0.32, "Ge96": 1.66, "Ge100": 1.32}, "gap_eV": {"r²SCAN+rVV10": 5.75, "HSE06-D3(BJ)": 6.83}, "dipole_e_Å": -0.23}, {"state": "the surface after the step", "is": "a minimum", "lengths_Å": {"Ge96–O94": 1.78}, "bonded_neighbours_Å": {"O94": "Si79 1.60, Ge96 1.78", "Ge96": "H99 1.52, H98 1.52, H97 1.52, O94 1.78"}, "bader_charges_e": {"O94": -1.51, "Ge96": 1.66}, "gap_eV": {"r²SCAN+rVV10": 5.78, "HSE06-D3(BJ)": 6.81}, "band_edges_from_the_vacuum_eV": {"r²SCAN+rVV10": {"highest_filled": -7.76, "lowest_empty": -1.98}, "HSE06-D3(BJ)": {"highest_filled": -8.61, "lowest_empty": -1.79}}, "dipole_e_Å": -0.24}]}], "rates": {"about": "Rates are by transition-state theory, from each named method's energies on r²SCAN+rVV10's structures, with a value for each temperature. The spread is the range of the methods' logarithms. rev-vdW-DF2 and optB88-vdW are close kin, so their agreement shows little. Gases are ideal, with their translation, rigid rotation, symmetry number and spin. Calculated vibrations are r²SCAN+rVV10's harmonic ones, of the whole molecule and of the surface's light atoms that it engages. A small imaginary one counts as real, and any under 50 cm⁻¹ is raised to that. Estimated vibrations come from a rule of ours, which turns a gas's rigid motions into soft vibrations and is fitted to calculated ones, so their prefactors are only typical ones. On 919 calculated states, most of them outside that fit, it misses the free energy's thermal part by 12% on average (about 13-fold in a rate at 280 °C), and by far more with bulky ligands, so it's shifted to match a like calculated state where there is one. Every site is taken to cover 0.2 nm², to match the calculated one, to ignore its neighbours and to trap each molecule that strikes it while it's empty. Desorption follows from that by detailed balance. “At once” marks a constant over kT/h, about 10¹³ s⁻¹, where this theory fails and no spread is given. A reaction's rate is how fast an unreacted site is converted for good, if that were its only reaction. A product can fall back until its by-product leaves, or until a further step uses it up, which is assumed to take a second. Only the time that a site spends unreacted is counted, so a rate can exceed that step's. The rate includes the wait for a molecule, so it can't exceed the collisions, and methods that all reach that limit may still differ on the barrier. Tunnelling, other conformers and a weakly bound molecule's free gliding are left out, so the spread isn't the whole error. These are single steps on an ideal face, and not rates of growth.", "celsius": [150, 250, 350, 450], "gas_pressure_Pa": 10, "log10_collisions_with_a_site_per_second": [4.3, 4.3, 4.2, 4.2], "the_whole_molecule": {"vibrations": "calculated", "entropy_of_adsorption_J_per_mol_K_at_250_C_and_1_bar": -151, "desorption": {"log10_prefactor_per_second_at_250_C": 16.0, "arrhenius_activation_energy_eV_at_250_C": {"r²SCAN+rVV10": 0.41, "rev-vdW-DF2": 0.36, "optB88-vdW": 0.57, "HSE06-D3(BJ)": 0.57, "ωB97M-V": 0.48}, "log10_rate_constant_per_second": {"r²SCAN+rVV10": [11.1, 12.0, 12.6, 13.1], "rev-vdW-DF2": [11.7, 12.5, 13.0, "at once"], "optB88-vdW": [9.2, 10.5, 11.4, 12.0], "HSE06-D3(BJ)": [9.1, 10.4, 11.3, 11.9], "ωB97M-V": [10.2, 11.3, 12.1, 12.6], "spread": [2.6, 2.1, 1.7, null]}}, "log10_share_of_sites_taken_if_it_did_not_react": {"r²SCAN+rVV10": [-6.8, -7.8, -8.4, -8.9], "rev-vdW-DF2": [-7.4, -8.2, -8.8, -9.2], "optB88-vdW": [-4.9, -6.2, -7.1, -7.8], "HSE06-D3(BJ)": [-4.8, -6.2, -7.1, -7.7], "ωB97M-V": [-5.9, -7.1, -7.8, -8.4], "spread": [2.6, 2.0, 1.7, 1.5]}}, "reactions": [{"equation": "Ge₂H₆ → GeH₂(GeH₃)* + H*, opening one of the face's Si–O bonds", "note": "By r²SCAN+rVV10 at 250 °C its product mostly falls back, so its rate rests on the assumed further step, and would be higher if that is quicker.", "vibrations": "calculated", "over_its_transition_state_from_the_bound_molecule": {"log10_prefactor_per_second_at_250_C": 11.2, "arrhenius_activation_energy_eV_at_250_C": {"r²SCAN+rVV10": 0.61, "rev-vdW-DF2": 0.6, "optB88-vdW": 0.61, "HSE06-D3(BJ)": 0.67, "ωB97M-V": 0.68}, "log10_rate_constant_per_second": {"r²SCAN+rVV10": [3.9, 5.3, 6.2, 6.9], "rev-vdW-DF2": [4.1, 5.4, 6.3, 7.0], "optB88-vdW": [3.9, 5.3, 6.2, 6.9], "HSE06-D3(BJ)": [3.1, 4.7, 5.7, 6.5], "ωB97M-V": [3.0, 4.6, 5.6, 6.4], "spread": [1.1, 0.8, 0.7, 0.6]}}, "log10_reverse_rate_constant_per_second": {"r²SCAN+rVV10": [-1.1, 1.4, 3.1, 4.3], "rev-vdW-DF2": [-0.2, 2.1, 3.7, 4.9], "optB88-vdW": [-0.4, 2.0, 3.6, 4.8], "HSE06-D3(BJ)": [-1.9, 0.7, 2.5, 3.9], "ωB97M-V": [-1.8, 0.9, 2.6, 3.9], "spread": [1.7, 1.4, 1.2, 1.0]}, "log10_rate_of_first_reaching_its_product_per_site_per_second": {"r²SCAN+rVV10": [-2.9, -2.5, -2.2, -2.0], "rev-vdW-DF2": [-3.3, -2.8, -2.5, -2.2], "optB88-vdW": [-1.0, -0.9, -0.9, -0.9], "HSE06-D3(BJ)": [-1.7, -1.5, -1.4, -1.2], "ωB97M-V": [-2.9, -2.5, -2.2, -2.0], "spread": [2.3, 1.9, 1.6, 1.3]}, "log10_rate_per_site_per_second_if_it_were_the_only_reaction": {"r²SCAN+rVV10": [-2.9, -3.9, -5.3, -6.3], "rev-vdW-DF2": [-3.5, -4.9, -6.2, -7.1], "optB88-vdW": [-1.1, -2.9, -4.5, -5.6], "HSE06-D3(BJ)": [-1.7, -2.3, -3.9, -5.1], "ωB97M-V": [-2.9, -3.4, -4.8, -5.9], "spread": [2.4, 2.6, 2.3, 2.0]}}, {"equation": "Ge₂H₆ → GeH₃* + GeH₃*, opening one of the face's Si–O bonds", "note": "By r²SCAN+rVV10 at 350 °C its product mostly falls back, so its rate rests on the assumed further step, and would be higher if that is quicker.", "vibrations": "calculated and estimated", "over_its_transition_state_from_the_bound_molecule": {"log10_prefactor_per_second_at_250_C": 11.2, "log10_rate_constant_per_second": {"r²SCAN+rVV10": [-4.2, -1.3, 0.7, 2.1], "rev-vdW-DF2": [-3.1, -0.4, 1.5, 2.8], "optB88-vdW": [-3.7, -0.9, 1.0, 2.4], "HSE06-D3(BJ)": [-5.4, -2.3, -0.1, 1.4], "ωB97M-V": [-5.8, -2.5, -0.3, 1.3], "spread": [2.7, 2.1, 1.8, 1.5]}}, "log10_rate_per_site_per_second_if_it_were_the_only_reaction": {"r²SCAN+rVV10": [-11.0, -9.1, -9.1, -9.6], "rev-vdW-DF2": [-10.4, -9.3, -9.8, -10.2], "optB88-vdW": [-8.6, -7.5, -8.2, -8.8], "HSE06-D3(BJ)": [-10.2, -8.5, -8.5, -9.0], "ωB97M-V": [-11.7, -9.6, -8.5, -8.9], "spread": [3.1, 2.1, 1.6, 1.4]}}, {"equation": "Ge₂H₆ → Ge₂H₅* + H*, with the H going to the face's O, opening one of the face's Si–O bonds", "vibrations": "calculated", "over_its_transition_state_from_the_bound_molecule": {"log10_prefactor_per_second_at_250_C": 12.8, "arrhenius_activation_energy_eV_at_250_C": {"r²SCAN+rVV10": 1.27, "rev-vdW-DF2": 1.18, "optB88-vdW": 1.33, "HSE06-D3(BJ)": 1.33, "ωB97M-V": 1.58}, "log10_rate_constant_per_second": {"r²SCAN+rVV10": [-2.3, 0.6, 2.5, 4.0], "rev-vdW-DF2": [-1.3, 1.4, 3.2, 4.6], "optB88-vdW": [-3.0, 0.0, 2.1, 3.5], "HSE06-D3(BJ)": [-3.1, -0.1, 2.0, 3.5], "ωB97M-V": [-6.0, -2.4, 0.1, 1.8], "spread": [4.7, 3.8, 3.1, 2.8]}}, "log10_reverse_rate_constant_per_second": {"r²SCAN+rVV10": [-10.1, -5.6, -2.6, -0.4], "rev-vdW-DF2": [-8.8, -4.6, -1.7, 0.3], "optB88-vdW": [-9.8, -5.4, -2.4, -0.3], "HSE06-D3(BJ)": [-11.4, -6.7, -3.5, -1.2], "ωB97M-V": [-12.8, -7.9, -4.5, -2.0], "spread": [4.0, 3.3, 2.8, 2.3]}, "log10_chance_that_a_colliding_molecule_reacts_before_it_leaves": {"r²SCAN+rVV10": [-13.4, -11.4, -10.1, -9.2], "rev-vdW-DF2": [-12.9, -11.1, -9.8, -9.3], "optB88-vdW": [-12.2, -10.5, -9.3, -8.6], "HSE06-D3(BJ)": [-12.2, -10.5, -9.3, -8.4], "ωB97M-V": [-16.2, -13.7, -12.0, -10.8], "spread": [4.0, 3.2, 2.7, 2.4]}, "log10_rate_per_site_per_second_if_it_were_the_only_reaction": {"r²SCAN+rVV10": [-9.1, -7.2, -5.9, -5.0], "rev-vdW-DF2": [-8.6, -6.8, -5.6, -5.1], "optB88-vdW": [-7.9, -6.2, -5.1, -4.4], "HSE06-D3(BJ)": [-7.9, -6.2, -5.1, -4.2], "ωB97M-V": [-11.9, -9.5, -7.8, -6.5], "spread": [4.0, 3.3, 2.7, 2.3]}}, {"equation": "O–H* + Ge₂H₆ → O–GeH₂(GeH₃)* + H₂", "vibrations": "calculated and estimated", "over_its_transition_state_from_the_bound_molecule": {"log10_prefactor_per_second_at_250_C": 11.2, "log10_rate_constant_per_second": {"r²SCAN+rVV10": [-11.9, -7.5, -4.5, -2.3], "rev-vdW-DF2": [-10.2, -6.1, -3.3, -1.3], "optB88-vdW": [-10.4, -6.3, -3.5, -1.5], "HSE06-D3(BJ)": [-12.8, -8.2, -5.1, -2.8], "ωB97M-V": [-13.6, -8.9, -5.7, -3.4], "spread": [3.4, 2.8, 2.4, 2.1]}}, "log10_rate_per_site_per_second_if_it_were_the_only_reaction": {"r²SCAN+rVV10": [-18.6, -15.2, -12.9, -11.2], "rev-vdW-DF2": [-17.5, -14.3, -12.1, -10.5], "optB88-vdW": [-15.3, -12.5, -10.6, -9.2], "HSE06-D3(BJ)": [-17.5, -14.3, -12.2, -10.5], "ωB97M-V": [-19.6, -16.0, -13.5, -11.7], "spread": [4.3, 3.5, 2.9, 2.5]}}, {"equation": "O–H* + Ge₂H₆ → O–GeH₃* + GeH₄", "vibrations": "calculated and estimated", "over_its_transition_state_from_the_bound_molecule": {"log10_prefactor_per_second_at_250_C": 11.2, "log10_rate_constant_per_second": {"r²SCAN+rVV10": [-14.5, -9.6, -6.2, -3.8], "rev-vdW-DF2": [-13.0, -8.4, -5.2, -3.0], "optB88-vdW": [-13.7, -8.9, -5.7, -3.4], "HSE06-D3(BJ)": [-15.5, -10.4, -7.0, -4.5], "ωB97M-V": [-16.1, -10.9, -7.4, -4.8], "spread": [3.1, 2.5, 2.2, 1.8]}}, "log10_rate_per_site_per_second_if_it_were_the_only_reaction": {"r²SCAN+rVV10": [-21.2, -17.3, -14.6, -12.7], "rev-vdW-DF2": [-20.3, -16.6, -14.1, -12.2], "optB88-vdW": [-18.6, -15.2, -12.8, -11.1], "HSE06-D3(BJ)": [-20.3, -16.6, -14.0, -12.2], "ωB97M-V": [-22.0, -18.0, -15.2, -13.2], "spread": [3.4, 2.8, 2.4, 2.1]}}]}, "run_times": ["placing of the adsorbate's starts, by geometry alone: 2 s on 4 vCPUs (AMD EPYC).", "relaxations with a learned potential, and not DFT, 2 runs (103 atoms): 1 to 40 s each on one shared H100.", "anneals by molecular dynamics, and relaxations with a learned potential, and not DFT, 6 runs (98 to 103 atoms): 30 to 109 s each on one shared H100.", "search for poses with the learned potential PET-MAD-S 1.6.0 and D3 (103 atoms): 1,822 s on 16 vCPUs (AMD EPYC).", "r²SCAN+rVV10 relaxation, with the learned potential PET-MAD choosing the steps, 17 runs (95 to 103 atoms): 31 to 233 s each on 16 vCPUs (AMD EPYC, Intel Xeon).", "r²SCAN+rVV10 single point, with a search for lower electronic states, 27 runs (95 to 103 atoms): 43 to 252 s each on 16 vCPUs (AMD EPYC, Intel Xeon).", "r²SCAN+rVV10 relaxation of a molecule in the DFT code, with the learned potential PET-MAD choosing the steps, 3 runs (2 to 8 atoms): 20 to 65 s each on 8 vCPUs (AMD EPYC, Intel Xeon).", "r²SCAN+rVV10 single point of a molecule in the DFT code, with a search for lower electronic states, 3 runs (2 to 8 atoms): 24 to 51 s each on 8 vCPUs (AMD EPYC, Intel Xeon).", "search for the step's paths with the learned potential PET-MAD and D3(BJ), 5 runs (103 atoms): 2,129 to 5,796 s each on 16 vCPUs (AMD EPYC, Intel Xeon).", "first guesses at the step's saddles with the learned potential PET-MAD and D3(BJ), 5 runs (103 atoms): 260 to 444 s each on 16 vCPUs (AMD EPYC, Intel Xeon).", "searches for saddles and their ends with a learned potential, and not DFT, 15 runs (103 atoms): 32 to 284 s each on one shared H100.", "turning groups about their bonds, with no energies, 5 runs: 2 to 3 s each on 4 vCPUs (AMD EPYC).", "checks of the proposed structures with the learned potential PET-MAD and D3(BJ), 5 runs (103 atoms): 170 to 273 s each on 8 vCPUs (AMD EPYC).", "r²SCAN+rVV10 search for saddles and their ends in the DFT code, with the learned potential PET-MAD choosing the steps, 5 runs (103 atoms): 460 to 1,969 s each on 32 vCPUs (AMD EPYC, Intel Xeon).", "rev-vdW-DF2 single point of a molecule in the DFT code, with a search for lower electronic states, 3 runs (2 to 8 atoms): 25 to 56 s each on 8 vCPUs (AMD EPYC, Intel Xeon).", "optB88-vdW single point of a molecule in the DFT code, with a search for lower electronic states, 3 runs (2 to 8 atoms): 22 to 52 s each on 8 vCPUs (AMD EPYC, Intel Xeon).", "HSE06-D3(BJ) single point of a molecule in the DFT code, with a search for lower electronic states, 3 runs (2 to 8 atoms): 43 to 58 s each on 8 vCPUs (AMD EPYC, Intel Xeon).", "ωB97M-V single point of a molecule in the DFT code, with a search for lower electronic states, 3 runs (2 to 8 atoms): 55 to 125 s each on 8 vCPUs (AMD EPYC, Intel Xeon).", "rev-vdW-DF2 single point, with a search for lower electronic states, 2 runs (95 to 103 atoms): 118 to 182 s each on 16 vCPUs (Intel Xeon).", "optB88-vdW single point, with a search for lower electronic states, 2 runs (95 to 103 atoms): 40 to 51 s each on 16 vCPUs (AMD EPYC).", "HSE06-D3(BJ) single point, with a search for lower electronic states, 2 runs (95 to 103 atoms): 174 to 498 s each on 16 vCPUs (AMD EPYC, Intel Xeon).", "ωB97M-V single point, with a search for lower electronic states, 2 runs (95 to 103 atoms): 436 to 535 s each on 16 vCPUs (AMD EPYC).", "rev-vdW-DF2 single points on 3 structures in the DFT code, with a search for lower electronic states, 3 runs (103 atoms): 92 to 373 s each on 16 vCPUs (AMD EPYC, Intel Xeon).", "optB88-vdW single points on 3 structures in the DFT code, with a search for lower electronic states, 3 runs (103 atoms): 93 to 320 s each on 16 vCPUs (AMD EPYC, Intel Xeon).", "HSE06-D3(BJ) single points on 3 structures in the DFT code, with a search for lower electronic states, 3 runs (103 atoms): 482 to 2,060 s each on 16 vCPUs (AMD EPYC, Intel Xeon).", "ωB97M-V single points on 3 structures in the DFT code, with a search for lower electronic states, 3 runs (103 atoms): 4,130 to 5,036 s each on 16 vCPUs (Intel Xeon).", "rev-vdW-DF2 single points on 4 structures in the DFT code, with a search for lower electronic states, 2 runs (103 atoms): 123 to 157 s each on 16 vCPUs (AMD EPYC).", "optB88-vdW single points on 4 structures in the DFT code, with a search for lower electronic states, 2 runs (103 atoms): 138 to 169 s each on 16 vCPUs (AMD EPYC).", "HSE06-D3(BJ) single points on 4 structures in the DFT code, with a search for lower electronic states, 2 runs (103 atoms): 759 to 2,600 s each on 16 vCPUs (AMD EPYC, Intel Xeon).", "ωB97M-V single points on 4 structures in the DFT code, with a search for lower electronic states, 2 runs (103 atoms): 1,816 to 2,106 s each on 16 vCPUs (AMD EPYC).", "r²SCAN+rVV10 force constants by finite differences in the DFT code, 7 runs (95 to 103 atoms): 159 to 2,003 s each on 16 vCPUs (AMD EPYC, Intel Xeon).", "r²SCAN+rVV10 force constants by finite differences in the DFT code (8 atoms): 189 s on 8 vCPUs (AMD EPYC)."]}